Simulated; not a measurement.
{"formula": "Ga4SnSb2Se", "space_group": "I-42m", "property": "lattice thermal conductivity", "of": {"temperature_K": 600}, "method": {"name": "the phonons' Boltzmann equation with three-phonon, four-phonon and isotope scattering, and wave-like tunnelling between branches, on forces from r²SCAN+rVV10", "program": "The DFT code, phono3py 4.13 and FourPhonon 1.3, with our own scripts for the force constants", "known_error": "In our test of r²SCAN near 300 K on 44 crystals that are bonded in three dimensions, it lay typically 13% above single crystals' measured values and 50% above polycrystals', and one in ten was off by a factor of 2."}, "notes": ["The crystal is taken as perfectly ordered, and any mixing of its elements on one kind of site, as in a solid solution, would usually lower the conductivity, and greatly if their masses differ widely.", "The conductivity is a mean over directions, for the perfect lattice as it is at 0 K, whether or not that survives to this temperature.", "The force constants were fitted to the forces in 140 randomly displaced supercells, with Born charges found by perturbation theory with r²SCAN.", "The strongest bonds set the cubic forces' share, which says little of a loosely held atom.", "The carriers' medians are weighted by the heat that each mode carries, and that of the free path needn't be the product of the other two. These medians follow whichever modes still carry the heat, so more scattering can raise them.", "Branches are counted from the lowest at each wavevector.", "The phonons' mesh has 1,210 wavevectors, and a listed mode's share of the heat is that of all its equivalent wavevectors together. The modes nearest Γ also stand for the longer waves that the mesh misses, so their shares, and those of the lowest frequencies, depend on the mesh. The four-phonon rates are sampled at random, so the lifetime and share of a mode that is scattered mostly that way can be far off.", "Tunnelling between branches is in the conductivity, and is left out of the shares of the heat and of the medians.", "The grains' walls are taken to scatter every phonon. The values by axis within one grain have the bulk crystal's tunnelling.", "Wavevectors q are in the reciprocal axes of the conventional cell.", "The values leave out spin–orbit coupling.", "The remaining notes are on the crystal's structure and ground state.", "The ground state's two gaps alone don't show whether spin–orbit coupling has inverted the bands.", "With spin–orbit coupling a gap in r²SCAN+rVV10 is usually too narrow, unless the bands are inverted, so it needn't be nearer the real one than the gap without."], "caution": "The crystal's structure or ground state is in some doubt; see the notes after the results.", "values": {"conductivity_W_per_m_K": 4.9, "conductivity_by_axis_W_per_m_K": {"a": 5.2, "b": 5.2, "c": 4.3}, "isotopically_pure_conductivity_W_per_m_K": 4.9, "conductivity_in_100_nm_grains_W_per_m_K": 2.8, "conductivity_by_axis_within_one_100_nm_grain_W_per_m_K": {"a": 3.0, "b": 3.0, "c": 2.4}, "frequency_below_which_heat_is_carried_in_100_nm_grains_cm-1": {"50%": 50, "90%": 100}, "percent_of_heat_by_the_lowest_three_branches_in_100_nm_grains": 56, "lattice_thermal_diffusivity_mm2_per_s": 3.3, "isochoric_heat_capacity_MJ_per_m3_K": 1.49, "heat_carriers": {"median_free_path_nm": 67, "median_speed_km_per_s": 2.1, "median_lifetime_ps": 33, "percent_of_heat_capacity_that_carries_half_the_heat": 0.85}, "frequency_below_which_heat_is_carried_cm-1": {"50%": 35, "90%": 83}, "percent_of_heat_by_frequency_cm-1": {"0 to 20": 22, "20 to 40": 36, "40 to 60": 19, "60 to 80": 13, "80 to 100": 5, "100 to 120": 2, "over 120": 4}, "percent_of_heat_by_branch": {"1": 28, "2": 25, "3": 20, "4": 3, "5": 3, "6": 5, "7 to 24": 16}, "modes_that_carry_the_most_heat": [{"branch": 3, "at": "q = (1/11, 0, 0)", "equivalent_wavevectors": 4, "frequency_cm-1": 19, "speed_km_per_s": 3.8, "lifetime_ps": 160, "percent_of_heat": 5.3}, {"branch": 2, "at": "q = (1/11, 0, 0)", "equivalent_wavevectors": 4, "frequency_cm-1": 14, "speed_km_per_s": 2.6, "lifetime_ps": 230, "percent_of_heat": 3.8}, {"branch": 1, "at": "q = (1/11, 0, 1/5)", "equivalent_wavevectors": 8, "frequency_cm-1": 14, "speed_km_per_s": 1.9, "lifetime_ps": 220, "percent_of_heat": 3.3}, {"branch": 3, "at": "q = (0, 0, 1/5)", "equivalent_wavevectors": 2, "frequency_cm-1": 21, "speed_km_per_s": 3.8, "lifetime_ps": 160, "percent_of_heat": 3.1}, {"branch": 2, "at": "q = (1/11, 0, 1/5)", "equivalent_wavevectors": 8, "frequency_cm-1": 20, "speed_km_per_s": 2.6, "lifetime_ps": 100, "percent_of_heat": 2.9}, {"branch": 2, "at": "q = (1/11, 1/11, 1/5)", "equivalent_wavevectors": 8, "frequency_cm-1": 19, "speed_km_per_s": 1.9, "lifetime_ps": 170, "percent_of_heat": 2.4}, {"branch": 3, "at": "q = (1/11, 0, 1/5)", "equivalent_wavevectors": 8, "frequency_cm-1": 31, "speed_km_per_s": 4.0, "lifetime_ps": 34, "percent_of_heat": 2.3}, {"branch": 1, "at": "q = (1/11, 0, 0)", "equivalent_wavevectors": 4, "frequency_cm-1": 13, "speed_km_per_s": 2.5, "lifetime_ps": 140, "percent_of_heat": 2.0}], "heat_capacity_weighted_anharmonic_linewidth_percent_of_frequency": 2.0, "cubic_forces_at_classical_thermal_displacements_percent_of_harmonic": 26, "four_phonon_percent_of_heat_carrying_phonons_scattering": 22, "tunnelling_percent_of_conductivity": 3}, "structure": {"cell": {"a": 6.032, "c": 12.081}, "sites": [["Ga", "8i", 0.2473, 0.2473, 0.3778], ["Sn", "2a", 0, 0, 0], ["Sb", "4d", 0, 0.5, 0.25], ["Se", "2b", 0, 0, 0.5]], "relaxed_in": "r²SCAN+rVV10", "starting_structure": "a calculated one from the Alexandria database"}, "ground_state": {"method": "r²SCAN+rVV10", "program": "dft", "energy_above_hull_meV_per_atom": 47, "magnetic_order": "none"}, "notes_on_the_results": {"notes": ["The conductivity would be 31% higher without four-phonon scattering, and 1% lower in the relaxation-time approximation.", "Our own correction for the longest sound waves, which phono3py's mesh samples poorly, gives 12% of the conductivity.", "Tunnelling isn't calculated again for the mean values without four-phonon scattering, with one isotope of each element and in grains, but is held at 0.14 W/(m K).", "By the fitted force constants, the lowest optical mode at Γ is 55 cm⁻¹, moving the atoms mostly perpendicular to c, with 46% of its kinetic energy on Ga, 27% on Sb and 20% on Sn; and the lowest mode of the waves that double the cell, at q = (1/2, 1/2, 0), is 41 cm⁻¹, moving the atoms mostly perpendicular to c, with 62% of its kinetic energy on Sb and 38% on Ga.", "A separate calculation of its harmonic spectrum, by frozen waves, found no imaginary mode at its own wavevectors.", "The remaining notes are on the crystal's structure and ground state.", "In r²SCAN+rVV10, a gap as narrow as this crystal's is often half the real one, or less."]}, "run_times": {"this_property": ["Drawing of randomly displaced supercells: 1 s on 4 vCPUs (AMD EPYC).", "r²SCAN+rVV10 single point, 144 runs: from 13 s (32 atoms, 16 k-points) to 60 s (40 atoms, 60 k-points) on 16 vCPUs (AMD EPYC), summing to 63 min.", "r²SCAN DFPT permittivity and Born charges with their ground state (8 atoms, 200 k-points, further k-points of its own for the field's response): 15 min on 4 vCPUs (AMD EPYC 7R43).", "phono3py and FourPhonon, phonon Boltzmann transport with three-phonon scattering and randomly sampled four-phonon processes, after a fit of force constants to given forces (8 atoms, 1,210 three-phonon q-points): 2.6 min on 16 vCPUs (AMD EPYC).", "Together these used 18 vCPU-hours."]}}